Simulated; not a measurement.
{"formula": "Fe2TiSi", "space_group": "Fm-3m", "property": "point defect", "of": {"defect": "Sb on Si's site"}, "method": {"name": "HSE06 supercell at one k-point, with the atoms held where r²SCAN left them after a search in PBEsol, and corrected for its size", "program": "VASP 6.6.1, with our DFT code for the band gap and the permittivities, and pydefect 0.10.1 for the correction", "known_error": "Twenty donors' levels were 0.13 eV from measured ones on average, but the eight deeper than 0.1 eV were 0.3 off and the worst 1.2."}, "notes": ["Charges from +1 to −1 were calculated, in a supercell of 64 atoms whose images lie 9.8 Å apart. There, at one mean-value k-point, away from Γ, VASP relaxed eight defect structures with PBEsol, and then, with r²SCAN, the best at each charge that the defect held. A relaxation stops, often at its first step in the second functional, once it is predicted to gain under 4 meV more in the first or 8 meV in the second, and that gain is counted. One that runs out of steps may have up to 50 meV left. The size correction (after Kumagai and Oba) uses a static permittivity of 49.", "Only the nearest neighbours are listed, so longer bonds may be left out.", "HSE06 may make the gap of a non-magnetic compound of Fe far too wide, as it does pyrite's by over 1 eV, so levels may lie nearer one edge or both than is given.", "The remaining notes are on the crystal's structure and ground state.", "In an intermetallic compound, boride, carbide or silicide of a transition metal, the gap in r²SCAN can be too wide as well as too narrow."], "caution": "Some of these results are doubtful; see the notes after them.", "structure": {"cell": {"a": 5.644}, "sites": [["Fe", "8c", 0.25, 0.25, 0.25], ["Ti", "4a", 0, 0, 0], ["Si", "4b", 0.5, 0.5, 0.5]], "relaxed_in": "r²SCAN", "starting_structure": "a calculated one from the Materials Cloud three-dimensional crystals database, as copied in the data set Massive Atomic Diversity"}, "values": {"host_band_gap_eV": 1.93}, "ground_state": {"method": "r²SCAN", "program": "our DFT code", "energy_above_hull_meV_per_atom": 0, "magnetic_order": "none"}, "notes_on_the_results": {"notes": ["VASP then ran HSE06 on two of the defect's structures and on the perfect cell, with the atoms held. Those are the states that were stable in r²SCAN or might become so, and the hybrid hasn't tested any other charge. The valence-band top is the perfect cell's highest level, moved by r²SCAN's step from its k-point to the true top, and the gap of 1.9 eV is HSE06's by our DFT code.", "A carrier that is widely spread in r²SCAN isn't shown to be localised in the hybrid. In so small a cell its exchange with itself and the size correction then make its level too deep, so that isn't settled.", "As the Fermi level rises through the gap, the defect's charge seems to go from +1 to 0. (+1/0) isn't settled, and came out 1.06 eV above the valence-band top and 0.87 eV below the conduction-band bottom. No negative state was found to be stable in the gap.", "Counting from the valence-band top, the study from r²SCAN's energies, in the same gap, has (+1/0) shallow, under 0.01 eV from the conduction-band bottom by a hydrogen-like model.", "At a charge of +1, it has 8 Fe at 2.51 Å and 6 Ti at 2.87 Å, where Si had 8 Fe at 2.44 Å and 6 Ti at 2.82 Å. At a charge of 0, with one unpaired electron and 53% of the atoms' spin on four Fe, it has 8 Fe at 2.51 Å and 6 Ti at 2.87 Å, where Si had 8 Fe at 2.44 Å and 6 Ti at 2.82 Å.", "At a charge of 0 the host's own atoms have taken moments in the hybrid, which the runs without spin lack. That can make it far too stable, so these levels and energies can't be trusted. At a charge of −1 the extra electrons spread widely from each of the search's usual starting structures that settled in PBEsol, whose conduction band lies too low. So three distorted starting structures were relaxed again at a k-point where that band lies 0.17 eV higher. None gave a settled structure with those electrons localised in the gap. A DX centre isn't ruled out."]}, "run_times": {"this_property": ["Our DFT code, r²SCAN single point (4 atoms, 6×6×6 k-mesh): 4 s on 4 vCPUs (AMD EPYC).", "Our DFT code, HSE06 single point with band energies (4 atoms, 7×7×7 k-mesh, bands at 1 k-point): 14 s on 16 vCPUs (AMD EPYC).", "Our DFT code, r²SCAN single point with band energies (4 atoms, 432 k-points, bands at 4 k-points): 4 s on 4 vCPUs (AMD EPYC).", "Our DFT code, r²SCAN DFPT Γ-point phonons, permittivity and Born charges with their ground state (4 atoms, 8×8×8 k-mesh, further k-points of its own for the field's response): 17 s on 4 vCPUs (AMD EPYC).", "pydefect, finite-size charge corrections, 8 runs: 2 s each on 4 vCPUs (AMD EPYC), summing to 16 s.", "Its runs, timed or not, include those on the perfect crystal, and the semilocal search for the defect's structures."]}}